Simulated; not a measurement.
{"formula": "SrAg2Sn2", "space_group": "I4/mmm", "property": "plasma frequency and Fermi velocity", "method": {"name": "r²SCAN", "program": "The DFT code and BoltzTraP2 26.3.1", "known_error": "In our tests on 28 metals, its plasma frequencies missed the measured ones by 13% in the median and were mostly too high, most of all in the magnets Fe and FeSn, at 1.7 and 2.6 times the measured."}, "notes": ["BoltzTraP2 interpolated the bands from 387 irreducible k-points. The sums over the Fermi surface are at 300 K, without spin–orbit coupling. The plasma frequency is Drude's, unscreened. All electrons are taken to have one mean free path λ, which isn't calculated. Correlations that make electrons heavier are left out.", "The remaining notes are on the crystal's structure and ground state.", "A crystal with this formula and space group has been made, but this one began from another, predicted structure, and needn't have the same arrangement of atoms."], "structure": {"cell": {"a": 4.625, "c": 12.071}, "sites": [["Sr", "2a", 0, 0, 0], ["Ag", "4e", 0, 0, 0.3884], ["Sn", "4d", 0, 0.5, 0.25]], "relaxed_in": "r²SCAN", "starting_structure": "a calculated one from the Alexandria database"}, "values": {"plasma_frequency_eV": 6.48, "rms_fermi_velocity_1e5_m_per_s": 10.2, "resistivity_times_mean_free_path_1e-16_ohm_m2": 12.5, "lowest_plasma_frequency_eV": 4.85, "highest_plasma_frequency_eV": 7.15, "resistivity_times_mean_free_path_along_best_axis_1e-16_ohm_m2": 10.6, "resistivity_times_mean_free_path_along_worst_axis_1e-16_ohm_m2": 19.9}, "ground_state": {"method": "r²SCAN", "program": "dft", "energy_above_hull_meV_per_atom": 95, "magnetic_order": "none"}, "notes_on_the_results": {"notes": ["The plasma frequency is 7.15 eV in the ab plane and 4.85 along c, with a root mean square of 6.48. On their own k-mesh, these sums have 0.40 states per eV and atom at the Fermi level.", "The resistivity times λ is 10.6 × 10⁻¹⁶ Ω m² in the ab plane and 19.9 along c, with a harmonic mean of 12.5.", "The remaining notes are on the crystal's structure and ground state.", "The crystal lies 95 meV per atom above another structure of this formula, a measured one (COD 7209363) in space group I4/mmm too but with its atoms arranged differently."]}, "run_times": {"this_property": ["r²SCAN single point with band energies, 4 runs (5 atoms, 400 k-points): from 8 s (bands at 65 k-points) to 40 s (bands at 320 k-points) on 4 vCPUs, summing to 87 s.", "r²SCAN single point with band energies (5 atoms, 400 k-points, bands at 387 k-points): 10 s on 16 vCPUs (Intel Xeon).", "BoltzTraP2, band interpolation and Boltzmann transport, 3 runs (5 atoms, 3 bands): from 8 s (65 irreducible k-points) to 8 s (387 irreducible k-points) on 4 vCPUs (AMD EPYC), summing to 24 s.", "Together these used 10 vCPU-minutes."]}}